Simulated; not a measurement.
{"step": "SiBr3CH3* → SiBr2CH3* + Br*", "face": "tetragonal WSi₂(112)", "about": "Part of a network of reactions for the thermal atomic layer deposition of WSi2 on itself. The slab was cut from the crystal at rev-vdW-DF2's lattice (a = 3.226, c = 7.858 Å), and is 8.4 Å thick, with its lowest 57% of atoms held and Si outermost. In rev-vdW-DF2 it had the lowest surface energy of 19 endings of 9 low-index faces that aren't polar, each in its smallest cell, at chemical potentials midway between those of the film's equilibria with its two neighbouring solids. In rev-vdW-DF2's tests of this slab with Cl, CO and an adatom, a finer k-mesh than the energies' moved an energy of adsorption by up to 0.005 eV (0.3%), a wider cell (where the site was the same) by 0.04 eV (2.4%), and more held layers by 0.09 eV (5.5%), where the percentages are of those energies' mean size. Its outer atoms shift off their symmetric places, in patterns that lie within 0.02 eV a cell of one another. The film is taken to be this form of the crystal, though it may grow in another, or be amorphous.", "method": "Plane-wave PAW DFT in our DFT code. rev-vdW-DF2 made the structures and vibrations, from starts that learned potentials proposed, and r²SCAN+rVV10, optB88-vdW and RPBE are single points on those structures. optB88-vdW is close kin to rev-vdW-DF2, so their agreement shows little, and RPBE has no dispersion, so it binds large fragments too weakly. A star marks what is adsorbed. Each fragment is alone in its cell on a clean face, where a film that grows is crowded and rough. Energies are electronic, with no zero-point energy unless they say so. The slab is W24Si60, with its lowest 48 atoms held, in a cell of 1.24 nm² by 27.5 Å, with a dipole correction. Its k-mesh is 2×2 shifted for structures and 3×3 for energies, which are extrapolated from a Gaussian smearing of 0.2 eV. Each energy had a search for lower electronic states. rev-vdW-DF2's also tested for a magnet, and the other methods have spin only where it found one. Wavenumbers are with the slab held still, so by the reduced mass the stretch of a bond to one of its atoms is too low, by up to about half where that atom is much the lighter. Reactants and products are each at their lowest found, and apart, from runs that aren't among those timed here. For a metal complex that any cycle doses, a whole silane, H2, O2, O3 and N2O, that is only among the forms in which it lands from the gas. Free molecules and solids were relaxed in rev-vdW-DF2 too, in cells and meshes of their own, and each method has one cutoff for them and the slab. Atoms count as bonded within 1.22 times the sum of their covalent radii plus 0.1 Å, and hollows of different stacking aren't told apart.", "search": "The learned potential PET-MAD began 18 scans and 40 guesses with the bonds half made, and refined the lowest, which it also tried at 24 other places. Another learned potential climbed from 32 copies of the lowest tops. DFT tried 4 of the lowest paths, and a lower one may exist. Moves between sites and conformers are taken to be faster than the step. One calculator jumped between all these structures, which is the likely cause of any warning on its trajectory's energy.", "known_errors": ["Against 15 barriers of small molecules on Ru, Rh, Ir and NiAl, derived from measurements (three are those of functionals that match molecular beams, one of them RPBE), the mean absolute error was 0.41 eV (46% of the mean size) in rev-vdW-DF2, 0.50 (55%) in r²SCAN+rVV10, 0.35 (39%) in optB88-vdW and 0.16 (18%) in RPBE. On average rev-vdW-DF2 put the 7 from the gas 0.56 eV (77%) too low, the 5 splittings on the surface 0.29 eV (31%) too low and the 3 recombinations 0.28 eV (22%) too high. In rev-vdW-DF2, 29 differences between them of over 0.2 eV (0.87 on average) were 58% off, and 86% had the right sign. So rev-vdW-DF2 missed our pass mark (0.2 eV and 25%, with differences under 50% off and 85% right in sign). RPBE met it. Trends between faces are barely tested. No measured case had a halogen, a precursor or a large ligand, or was on Mo or a silicide.", "A random 162 steps were searched again on PET-MAD alone, about three times as hard and from another seed. In rev-vdW-DF2 its top was over 0.1 eV lower (about 14% of a typical barrier) in 24, and that much higher in 11. Only 10 of the lower ones were converged saddles that lead to the products, and those were at most 0.5 eV lower.", "As a test of the program alone, VASP made r²SCAN+rVV10 single points on the same structures for 1099 steps of smaller fragments without spin. Its barriers differed from our DFT code's by a mean 0.004 eV (0.6% of their mean size), and by at most 0.03."], "outcome": "The top is a saddle that was converged on DFT's forces, with a negative curvature along its mode. DFT relaxations from its two sides gave the structures before and after it. Those could stop at 0.05 eV/Å, so either may be a shelf and no true minimum.", "top_above_the_reactants_eV": {"rev-vdW-DF2": 0.49, "r²SCAN+rVV10": 0.62, "optB88-vdW": 0.5, "RPBE": 0.73, "range": "0.24 eV, 41% of their mean size (0.13 eV without RPBE)"}, "top_above_the_free_molecule_eV": {"rev-vdW-DF2": -0.03, "r²SCAN+rVV10": 0.08, "optB88-vdW": -0.14, "RPBE": 0.99, "range": "1.13 eV, 365% of their mean size (0.22 eV without RPBE)", "signs": "differ"}, "reaction_energy_eV": {"rev-vdW-DF2": -1.51, "r²SCAN+rVV10": -1.64, "optB88-vdW": -1.5, "RPBE": -1.41, "range": "0.23 eV, 15% of their mean size (0.14 eV without RPBE)", "signs": "agree"}, "rates": {"about": "By transition-state theory, at kT/h over the highest in free energy of the top and the two sides, with no tunnelling, diffusion or count of equivalent paths. Where two fragments meet, a constant is per site, and is to be multiplied by both coverages. The adsorbate's atoms vibrate harmonically on a rigid slab, with imaginary modes and those under 50 cm⁻¹ raised to that, which understates the entropy of what is loosely bound.", "°C": [200, 300, 400], "forward": {"rev-vdW-DF2_zero_point_change_to_the_top_eV": -0.03, "rev-vdW-DF2_prefactor_over_the_top_at_300_°C_per_s": "3.9e+12", "log10_rate_constant_per_s": {"rev-vdW-DF2": [7.7, 8.6, 9.2], "r²SCAN+rVV10": [6.3, 7.4, 8.2], "optB88-vdW": [7.5, 8.4, 9.1], "RPBE": [5.1, 6.4, 7.4], "range": [2.6, 2.2, 1.8], "range_without_RPBE": [1.4, 1.2, 1.0]}}, "backward": {"rev-vdW-DF2_zero_point_change_to_the_top_eV": -0.02, "rev-vdW-DF2_prefactor_over_the_top_at_300_°C_per_s": "3.2e+12", "log10_rate_constant_per_s": {"rev-vdW-DF2": [-8.6, -4.9, -2.3], "r²SCAN+rVV10": [-11.4, -7.2, -4.2], "optB88-vdW": [-8.7, -4.9, -2.3], "RPBE": [-10.1, -6.1, -3.4], "range": [2.8, 2.3, 1.9], "range_without_RPBE": [2.8, 2.3, 1.9]}}, "from_the_gas": {"about": "Of an ideal gas that is trapped at every collision, and then either leaves or takes this step, on 15 sites a nm².", "collisions_per_site_and_s_at_10_Pa": [4800.0, 4400.0, 4000.0], "log10_chance_per_collision": {"rev-vdW-DF2": [-4.3, -4.2, -4.0], "r²SCAN+rVV10": [-5.4, -5.1, -4.8], "optB88-vdW": [-3.2, -3.3, -3.3], "RPBE": [-15.2, -13.2, -11.7], "range": [12.0, 9.9, 8.4], "range_without_RPBE": [2.2, 1.8, 1.5]}}}, "in_rev-vdW-DF2": {"apart": {"SiBr3CH3*": "no bond to the slab", "Br*": "Br to 1 Si", "SiBr2CH3*": "Si to 1 Si"}, "along_the_path": {"before": {"eV_against_the_top_on_the_structures_mesh": -0.46, "parting_Si5–Br7_Å": 2.23, "bonded": "no bond to the slab"}, "top": {"eV_against_the_top_on_the_structures_mesh": 0.0, "parting_Si5–Br7_Å": 2.35, "bonded": "Si to 1 Si"}, "after": {"eV_against_the_top_on_the_structures_mesh": -1.93, "parting_Si5–Br7_Å": 4.66, "bonded": "Si to 1 Si; Br to 1 Si"}}, "at_the_top": {"bonds_to_the_slab_Å": {"Si5–Si(s)": [2.73]}, "own_bonds_Å": {"C1–H2": 1.1, "C1–H3": 1.1, "C1–H4": 1.1, "C1–Si5": 1.88, "Si5–Br6": 2.33, "Si5–Br7": 2.35, "Si5–Br8": 2.3}, "bader_charge_e": -0.27, "bader_charges_e": {"C1": -0.71, "H2": 0.05, "H3": 0.04, "H4": 0.02, "Si5": 2.19, "Br6": -0.61, "Br7": -0.6, "Br8": -0.64}, "work_function_eV": {"clean": 4.63, "with_it": 5.46}, "largest_move_of_a_slab_atom_Å": 0.19, "wavenumbers_cm-1": "52i 12 18 22 25 45 67 95 117 144 157 199 254 318 351 681 764 795 1222 1387 1392 2944 3028 3035", "structure_Å": "C1 0.00 0.00 3.11; H2 0.37 -0.62 3.94; H3 -0.99 0.39 3.37; H4 -0.08 -0.61 2.20; Si5 1.17 1.45 2.91; Br6 3.35 0.75 2.49; Br7 0.10 3.50 2.48; Br8 1.59 2.00 5.11; Si(s) 1.09 1.35 0.18"}}, "notes": ["SiBr3CH3* is taken as it lands from the gas, with no full bond from its Si to the slab. A form with one may be much lower, and may be the one in which it lands on another face.", "In RPBE the reactant lies above the free molecule at this structure, so that method's rates here mean little."], "run_times": ["a search for a fragment's poses with the learned potential PET-MAD (92 atoms): 664 s on 16 vCPUs (AMD EPYC).", "a search for a step's saddles with the learned potential PET-MAD (92 atoms): 1,328 s on 16 vCPUs (Intel Xeon).", "rev-vdW-DF2 search for a saddle and its ends in our DFT code, with the learned potential PET-MAD choosing the steps, 2 runs (92 atoms): 462 to 943 s each on 16 vCPUs (AMD EPYC).", "rev-vdW-DF2 relaxation of a slab in our DFT code (84 atoms): 26 s on 16 vCPUs (AMD EPYC).", "rev-vdW-DF2 single point on a slab in our DFT code, with a search for lower electronic states, 3 runs (84 to 92 atoms): 15 to 571 s each on 16 vCPUs (AMD EPYC, Intel Xeon).", "r²SCAN+rVV10 single point on a slab in our DFT code, with a search for lower electronic states, 2 runs (84 to 92 atoms): 90 to 225 s each on 16 vCPUs (AMD EPYC, Intel Xeon).", "optB88-vdW single point on a slab in our DFT code, with a search for lower electronic states, 2 runs (84 to 92 atoms): 30 to 40 s each on 16 vCPUs (AMD EPYC).", "RPBE single point on a slab in our DFT code, with a search for lower electronic states, 2 runs (84 to 92 atoms): 39 to 68 s each on 16 vCPUs (Intel Xeon).", "searches for saddles and their ends with a learned potential, and not DFT (92 atoms): 8 s on one shared H100.", "rev-vdW-DF2 force constants of an adsorbate by finite differences in our DFT code, 2 runs (92 atoms): 343 to 344 s each on 16 vCPUs (AMD EPYC)."]}